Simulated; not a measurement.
{"formula": "Cs2TeI6", "space_group": "Fm-3m", "property": "relaxed structure and ground state", "method": {"name": "BLYP", "program": "dft", "in_general": "The crystal is relaxed with density functional theory in a plane-wave PAW code, using BLYP, a GGA functional, with spin. DFT starts from a learned potential's guess (PET-MAD or PET-OMat) where that lies near the starting structure, and from the starting structure too where the guess goes far. A few collinear magnetic orders are tried wherever a moment survives, and the relaxation keeps the starting symmetry unless such an order lowers it. All this is at 0 K, for perfectly ordered crystals, without zero-point energy, spin–orbit coupling, a Hubbard U or long-range dispersion forces.", "caveats": ["Spin–orbit coupling, which is left out, may narrow this gap. In our tests on 207 iodides, pooled over methods from PBE and r²SCAN to hybrids and G₀W₀, it took 0.2 eV off the gap in the median, and up to 0.5."]}, "values": {"volume_Å3_per_atom": 56.05, "density_g_per_cm3": 3.8, "formation_energy_eV_per_atom": -0.83, "band_gap_eV": 1.45, "least_direct_gap_eV": 1.65, "magnetic_order": "none"}, "structure": {"cell": {"a": 12.637}, "sites": [["Cs", "8c", 0.25, 0.25, 0.25], ["Te", "4a", 0, 0, 0], ["I", "24e", 0.2407, 0, 0]], "relaxed_in": "BLYP", "starting_structure": "a calculated one from the Materials Project", "before_relaxation": {"space_group": "Fm-3m", "cell": {"a": 11.865}, "sites": [["Cs", "8c", 0.25, 0.25, 0.25], ["Te", "4a", 0, 0, 0], ["I", "24e", 0.2493, 0, 0]]}}, "measured": ["Measured at an unlisted temperature: a = 11.700 Å (Manojlovic, Bulletin of the Institute of Nuclear Sciences Boris Kidrich 6, 149, 1956; COD 1534979). The relaxed volume is 26.0% larger. Only the cell is compared, since that entry's coordinates are uncertain."], "notes_on_the_results": {"notes": ["Relaxed Cs₂TeI₆: space group Fm-3m, 9 atoms in the primitive cell, 56.05 Å³ per atom, 3.80 g/cm³", "Neighbours: Cs has 12 I at 4.47 Å [CsI₁₂ cuboctahedron]. Te has 6 I at 3.04 Å [TeI₆ octahedron]. I has 1 Te at 3.04 Å and 4 Cs at 4.47 Å.", "Formation energy: −0.830 eV per atom, from bcc Cs (space group Im-3m), trigonal Te (space group P3_121) and solid I₂ (space group Cmce).", "Magnetism: no moments survive from a start with parallel spins.", "Band gap (BLYP): 1.45 eV, indirect, from Γ to L. The least direct gap is 1.65 eV, at L. Spin–orbit coupling, which is left out, may narrow this gap. In our tests on 207 iodides, pooled over methods from PBE and r²SCAN to hybrids and G₀W₀, it took 0.2 eV off the gap in the median, and up to 0.5."]}, "run_times": {"this_calculation": ["BLYP single point (9 atoms, 3×3×3 k-mesh, spin-polarised): 7 s on 4 vCPUs (Intel Xeon).", "BLYP relaxation, 3 runs (9 atoms): from 15 s (3×3×3 k-mesh, 2 steps) to 27 s (5×5×5 k-mesh, 2 steps) on 4 vCPUs (Intel Xeon), summing to 69 s.", "BLYP single point with band energies, 2 runs (9 atoms, 3×3×3 k-mesh): 11 s (bands at 13 k-points) and 15 s (bands at 22 k-points) on 4 vCPUs (Intel Xeon).", "Together these used 6.8 vCPU-minutes."]}}